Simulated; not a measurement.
{"formula": "Ag4SbSe5", "space_group": "I4/m", "property": "relaxed structure and formation energy", "method": {"name": "r²SCAN", "program": "dft", "known_error": "On compounds other than oxides and halides in our tests, it missed measured formation enthalpies by 0.06 eV per atom and volumes by 1.6% on average. Its competing phases and elements may have used any of our builds. Put on one zero, their energies agreed within 0.13 meV per atom in nine of ten, but about one magnetic run in fifty ended in another state."}, "notes": ["A learned potential took the relaxation's first steps, and DFT finished it. No distortion of lower symmetry was looked for, except any that an order of spins or orbitals brings, so the crystal may be unstable against one.", "The values with spin–orbit coupling rest on a further run, with no atom moved. All the others leave it out.", "The hull is built from a list of measured and predicted phases of these elements, in the same method. Most of those were relaxed by a learned potential and then loosely by DFT, which in a few left the potential's cell as it was.", "In our tests the cohesive energies of 22 transition metals missed by 0.4 eV per atom on average, and a compound carries its elements' errors in proportion.", "The states at the Fermi level are averaged over about 0.1 eV.", "A label such as Se1 counts that element's sites, in the structure's order.", "The formation energy is relative to fcc Ag, rhombohedral Sb and trigonal Se.", "Our list of phases has no other structure of this formula, so none was compared."], "structure": {"cell": {"a": 8.867, "c": 5.528}, "sites": [["Ag", "8h", 0.2049, 0.3936, 0], ["Sb", "2a", 0, 0, 0], ["Se", "2b", 0, 0, 0.5], ["Se", "8h", 0.0864, 0.7004, 0]], "relaxed_in": "r²SCAN", "before_relaxation": {"source": "a calculated one from the Alexandria database", "space_group": "I4/m", "cell": {"a": 8.911, "c": 5.588}, "sites": [["Ag", "8h", 0.2041, 0.3935, 0], ["Sb", "2a", 0, 0, 0], ["Se", "2b", 0, 0, 0.5], ["Se", "8h", 0.0893, 0.6984, 0]]}}, "values": {"formation_energy_eV_per_atom": -0.136, "energy_above_hull_meV_per_atom": 27, "cohesive_energy_eV_per_atom": 2.8, "band_gap_eV": 0.0, "states_at_fermi_level_per_eV_per_atom": 0.49, "unenhanced_sommerfeld_coefficient_mJ_per_K2_per_mol_of_atoms": 1.14, "density_g_per_cm3": 7.24, "volume_Å3_per_atom": 21.73, "magnetic_order": "none", "formation_energy_with_spin_orbit_eV_per_atom": -0.133, "band_gap_with_spin_orbit_eV": 0.0, "states_at_fermi_level_with_spin_orbit_per_eV_per_atom": 0.49, "dimensions_of_bonding": 3, "is_polar": false, "nearest_neighbours_Å": {"Ag–Se": 2.71, "Sb–Se": 2.76}, "neighbours": {"Ag": "6 Se at 2.71 to 2.92 Å [AgSe₆ octahedron, angles 86 to 94°]", "Sb": "6 Se at 2.76 Å [SbSe₆ octahedron]", "Se1": "2 Sb at 2.76 Å and 4 Ag at 2.78 Å", "Se2": "5 Ag at 2.71 to 2.92 Å and 1 Sb at 2.76 Å"}, "shortest_distances_of_other_pairs_Å": {"Ag–Ag": 3.84, "Ag–Sb": 3.92}, "lowest_mixture_of_other_formulas": [{"formula": "AgSbSe2", "space_group": "C2/c", "share_of_atoms": 0.4, "formation_energy_eV_per_atom": -0.242, "structure_is_by_analogy": true}, {"formula": "AgSe2", "space_group": "Pnnm", "share_of_atoms": 0.3, "formation_energy_eV_per_atom": -0.088, "structure_is_by_analogy": true}, {"formula": "Ag2Se", "space_group": "P2_12_12_1", "share_of_atoms": 0.3, "formation_energy_eV_per_atom": -0.132, "structure_is_from": "the Materials Project"}], "energy_above_that_mixture_meV_per_atom": 27}, "notes_on_the_results": {"notes": ["Through its 6 Se, Ag shares edges with 9 Ag and 3 Sb, and corners with 5 Ag (Ag–Se–Ag 172 to 180°) and 1 Sb. Through its 6 Se, Sb shares edges with 12 Ag, and corners with 4 Ag and 2 Sb (Sb–Se–Sb 180°).", "The relaxed crystal is itself among the listed phases, one from Alexandria.", "No lower state came from starting with parallel or opposed spins."]}, "run_times": {"relaxation_and_ground_state": ["The learned potential PET-MAD, first guess at the structure, which DFT may not use (10 atoms): 9 s on 4 vCPUs (AMD EPYC).", "r²SCAN single point, 7 runs (10 atoms): from 9 s (45 k-points, spin-polarised) to 19 s (384 k-points) on 4 vCPUs (AMD EPYC), summing to 97 s.", "r²SCAN single point, 6 runs (spin-polarised, light settings): from 11 s (10 atoms, 160 k-points) to 20 s (20 atoms, 96 k-points) on 16 vCPUs (AMD EPYC), summing to 81 s.", "r²SCAN relaxation (10 atoms, 180 k-points, 5 steps): 9 s on 16 vCPUs (AMD EPYC).", "r²SCAN single point with band energies (10 atoms, 256 k-points, bands at 191 k-points): 14 s on 16 vCPUs (AMD EPYC).", "r²SCAN single point with density of states (10 atoms, 6×6×6 k-mesh, 12×12×12 k-mesh for the density of states): 11 s on 16 vCPUs (AMD EPYC).", "r²SCAN+SOC single point with density of states (10 atoms, 6×6×6 k-mesh, 12×12×12 k-mesh for the density of states): 62 s on 16 vCPUs (AMD EPYC).", "Together these used 54 vCPU-minutes."]}}